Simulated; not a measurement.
{"formula": "Ba3Pt4Ge4", "space_group": "Immm", "property": "relaxed structure and formation energy", "method": {"name": "r²SCAN", "program": "our DFT code", "known_error": "On alloys and other crystals with few anions or none in our tests, it missed measured formation enthalpies by 0.05 eV per atom and volumes by 1.5% on average. Its competing phases and elements may have used any of our builds. Put on one zero, their energies agreed within 0.13 meV per atom in nine of ten, but about one magnetic run in fifty ended in another state."}, "notes": ["A learned potential took the relaxation's first steps, and DFT finished it. No distortion of lower symmetry was looked for, except any that an order of spins or orbitals brings, so the crystal may be unstable against one.", "The values with spin–orbit coupling rest on a further run, with no atom moved. All the others leave it out. In our tests on six compounds, our DFT code and VASP differed by 0.01 eV per atom on average in the coupling's effect on the formation energy.", "The hull is built from a list of measured and predicted phases of these elements, in the same method. Most of those were relaxed by a learned potential and then loosely by DFT, which in a few left the potential's cell as it was.", "In our tests the cohesive energies of 22 transition metals missed by 0.4 eV per atom on average, and a compound carries its elements' errors in proportion.", "The states at the Fermi level are averaged over about 0.1 eV.", "A label such as Ba1 counts that element's sites, in the structure's order.", "The formation energy is relative to bcc Ba, fcc Pt and diamond Ge.", "Our list of phases has no other structure of this formula, so none was compared."], "values": {"formation_energy_eV_per_atom": -0.833, "energy_above_hull_meV_per_atom": 111, "cohesive_energy_eV_per_atom": 4.86, "band_gap_eV": 0.0, "states_at_fermi_level_per_eV_per_atom": 0.5, "unenhanced_sommerfeld_coefficient_mJ_per_K2_per_mol_of_atoms": 1.19, "density_g_per_cm3": 9.44, "volume_Å3_per_atom": 23.72, "magnetic_order": "none", "formation_energy_with_spin_orbit_eV_per_atom": -0.805, "band_gap_with_spin_orbit_eV": 0.0, "states_at_fermi_level_with_spin_orbit_per_eV_per_atom": 0.51, "dimensions_of_bonding": 3, "is_polar": false, "nearest_neighbours_Å": {"Ge–Ge": 2.5, "Pt–Ge": 2.55, "Ba–Pt": 3.34}, "neighbours": {"Ba1": "4 Pt at 3.45 Å and 8 Ge at 3.47 Å", "Ba2": "8 Pt (2 at 3.34, 4 at 3.43 and 2 at 3.57 Å) and 6 Ge (2 at 3.37 and 4 at 3.54 Å) [1 more Ge at 3.74 Å]", "Pt1": "4 Ge (2 at 2.55 and 2 at 2.58 Å), 4 Pt at 3.24 Å and 4 Ba (2 at 3.34 and 2 at 3.57 Å)", "Pt2": "3 Ge (2 at 2.56 and 1 at 2.57 Å) and 6 Ba (4 at 3.43 and 2 at 3.45 Å)", "Ge1": "1 Ge at 2.50 Å, 2 Pt at 2.56 Å and 6 Ba (2 at 3.37 and 4 at 3.47 Å)", "Ge2": "5 Pt (2 at 2.55, 1 at 2.57 and 2 at 2.58 Å) and 4 Ba at 3.54 Å [1 more Ba at 3.74 Å]"}, "lowest_mixture_of_other_formulas": [{"formula": "BaPtGe", "space_group": "P2_13", "share_of_atoms": 0.545, "formation_energy_eV_per_atom": -1.021, "structure_is_from": "the Materials Project"}, {"formula": "BaPt2Ge2", "space_group": "C2/c", "share_of_atoms": 0.455, "formation_energy_eV_per_atom": -0.85, "structure_is_from": "OQMD"}], "energy_above_that_mixture_meV_per_atom": 111}, "structure": {"cell": {"a": 4.441, "b": 4.709, "c": 24.955}, "sites": [["Ba", "2a", 0, 0, 0], ["Ba", "4j", 0.5, 0, 0.1464], ["Pt", "4i", 0, 0, 0.2462], ["Pt", "4j", 0.5, 0, 0.3992], ["Ge", "4i", 0, 0, 0.45], ["Ge", "4j", 0.5, 0, 0.2964]], "relaxed_in": "r²SCAN", "before_relaxation": {"source": "a calculated one from the Alexandria database", "space_group": "Immm", "cell": {"a": 4.482, "b": 4.711, "c": 25.313}, "sites": [["Ba", "2a", 0, 0, 0], ["Ba", "4j", 0.5, 0, 0.1467], ["Pt", "4i", 0, 0, 0.2472], ["Pt", "4j", 0.5, 0, 0.3998], ["Ge", "4i", 0, 0, 0.4499], ["Ge", "4j", 0.5, 0, 0.2972]]}}, "notes_on_the_results": {"notes": ["No lower state came from starting with parallel or opposed spins."]}, "run_times": {"relaxation_and_ground_state": ["The learned potential PET-MAD, first guess at the structure, which DFT may not use (11 atoms): 16 s on 4 vCPUs (AMD EPYC).", "Our DFT code, r²SCAN single point, 9 runs (11 atoms): from 17 s (128 k-points, light settings) to 43 s (128 k-points, spin-polarised, light settings) on 4 vCPUs (AMD EPYC), summing to 4.3 min.", "Our DFT code, r²SCAN single point, 3 runs: from 12 s (11 atoms, 432 k-points) to 24 s (22 atoms, 120 k-points, spin-polarised, light settings) on 16 vCPUs (AMD EPYC), summing to 53 s.", "Our DFT code, r²SCAN relaxation, 2 runs (11 atoms): 14 s (144 k-points, 5 steps) and 20 s (432 k-points, 6 steps) on 16 vCPUs (AMD EPYC).", "Our DFT code, r²SCAN single point with band energies (11 atoms, 200 k-points, bands at 147 k-points): 17 s on 16 vCPUs (AMD EPYC).", "Our DFT code, r²SCAN single point with density of states (11 atoms, 144 k-points, 1,152-point k-mesh for the density of states): 20 s on 16 vCPUs (AMD EPYC).", "Our DFT code, r²SCAN+SOC single point with density of states (11 atoms, 144 k-points, 1,152-point k-mesh for the density of states): 68 s on 16 vCPUs (AMD EPYC).", "Together these used 70 vCPU-minutes."]}}